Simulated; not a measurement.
{"formula": "ZnGaON", "space_group": "Pca2_1", "property": "point defect", "of": {"defect": "interstitial H"}, "method": {"name": "HSE06 supercell at one k-point, with the atoms held where r²SCAN left them after a search in PBEsol, and corrected for its size", "program": "VASP 6.6.1, with our DFT code for the band gap and the permittivities, and pydefect 0.10.1 for the correction", "known_error": "Hydrogen's levels were 0.09 eV from measured ones on average in eight semiconductors."}, "notes": ["Charges from +1 to −1 were calculated, in a supercell of 64 atoms whose images lie 10.0 Å apart. There, at one mean-value k-point, away from Γ, VASP relaxed eleven defect structures with PBEsol, and then, with r²SCAN, the best at each charge that the defect held. A relaxation stops, often at its first step in the second functional, once it is predicted to gain under 4 meV more in the first or 8 meV in the second, and that gain is counted. One that runs out of steps may have up to 50 meV left. The size correction (after Kumagai and Oba) uses a static permittivity of 9.0 to 10.6 by axis.", "Only its likeliest places were calculated, so a lower one may have been missed. Only the nearest neighbours are listed, so longer bonds may be left out.", "The remaining notes are on the crystal's structure and ground state.", "The gap of an oxide of Zn, Cd, In or tetravalent Sn in r²SCAN is often half the real one."], "caution": "Some of these results are doubtful; see the notes after them.", "values": {"host_band_gap_eV": 2.68, "stable_charges": [1, 0], "transition_levels": [{"charges": "+1/0", "above_valence_band_eV": 2.65, "below_conduction_band_eV": 0.03, "kind": "shallow donor"}]}, "structure": {"cell": {"a": 5.561, "b": 6.41, "c": 5.206}, "sites": [["Zn", "4a", 0.0792, 0.1336, 0], ["Ga", "4a", 0.0876, 0.6168, 0.0008], ["O", "4a", 0.0735, 0.1325, 0.3904], ["N", "4a", 0.0905, 0.6184, 0.3694]], "relaxed_in": "r²SCAN", "starting_structure": "a calculated one from the Open Quantum Materials Database"}, "ground_state": {"method": "r²SCAN", "program": "our DFT code", "energy_above_hull_meV_per_atom": 10, "magnetic_order": "none"}, "notes_on_the_results": {"notes": ["VASP then ran HSE06 on three of the defect's structures and on the perfect cell, with the atoms held. Those are the states that were stable in r²SCAN or might become so, and the hybrid hasn't tested any other charge. The valence-band top is the perfect cell's highest level, moved by r²SCAN's step from its k-point to the true top, and the gap of 2.7 eV is HSE06's by our DFT code.", "As the Fermi level rises through the gap, the defect's charge goes from +1 to 0. (+1/0) is shallow: no deeper state of its electron was found, and a hydrogen-like model with a calculated band mass of 0.2 free-electron masses binds it by roughly 0.029 eV. No negative state was found to be stable in the gap (though the crossing (+1/−1) lies only 0.20 eV inside the conduction band).", "Counting from the valence-band top, the study from r²SCAN's energies, in the same gap, has (+1/0) shallow, about 0.029 eV from the conduction-band bottom by a hydrogen-like model.", "At a charge of +1, it has 1 N at 1.03 Å.", "In HSE06 some of the charge is in a band at a charge of 0, so that state is left out.", "These further numbers aren't settled. A state at a charge of 0 isn't counted, since some of the charge is in a band. If it is counted, then by HSE06's own states, at +1, 0 and −1, (+1/0) lies 0.78 eV inside the conduction band. The energy of so spread an electron depends on the cell. At its one k-point, the perfect crystal's lowest empty level lies 1.25 eV above the conduction-band bottom, and the electron gains up to 0.18 eV by exchange with itself.", "A shallow level's depth isn't the hybrid's own, since the model takes its mass and permittivity from the study in r²SCAN. HSE06 often makes so wide a gap too narrow, by a few tenths of an eV or, in the widest, by over 2 eV, so levels may lie further from one edge or both than is given, and one just inside the true gap may be missed.", "The remaining notes are on the crystal's structure and ground state.", "The crystal lies 10 meV per atom above another structure of this formula, one from our own calculations in space group P3m1."]}, "run_times": {"this_property": ["Our DFT code, r²SCAN single point (16 atoms, 48 k-points): 11 s on 4 vCPUs (AMD EPYC).", "Our DFT code, HSE06 single point (16 atoms, 54 k-points): 50 s on 16 vCPUs (AMD EPYC).", "Our DFT code, r²SCAN single point with band energies (16 atoms, 108 k-points, bands at 4 k-points): 19 s on 4 vCPUs (AMD EPYC).", "Our DFT code, r²SCAN DFPT Γ-point phonons, permittivity and Born charges with their ground state (16 atoms, 96 k-points, further k-points of its own for the field's response): 70 s on 16 vCPUs (AMD EPYC).", "pydefect, finite-size charge corrections, 13 runs: 2 to 3 s each on 4 vCPUs (AMD EPYC), summing to 34 s.", "Its runs, timed or not, include those on the perfect crystal, and the semilocal search for the defect's structures."]}}